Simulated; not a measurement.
{"formula": "NdSmO2(O2)", "space_group": "Cm", "property": "relaxed structure and formation energy", "method": {"name": "r²SCAN", "program": "our DFT code", "known_error": "On compounds of trivalent lanthanides with 4f in the core in our tests, it missed measured volumes by 1.5% and five formation enthalpies by 0.1 eV per atom on average. Its competing phases and elements may have used any of our builds. Put on one zero, their energies agreed within 0.13 meV per atom in nine of ten, but about one magnetic run in fifty ended in another state."}, "notes": ["A learned potential took the relaxation's first steps, and DFT finished it. No distortion of lower symmetry was looked for, except any that an order of spins or orbitals brings, so the crystal may be unstable against one.", "The hull is built from a list of measured and predicted phases of these elements, in the same method. Most of those were relaxed by a learned potential and then loosely by DFT, which in a few left the potential's cell as it was.", "A label such as O1 counts that element's sites, in the structure's order.", "The formation energy is relative to double hcp Nd, rhombohedral Sm and O₂ molecules.", "Our list of phases has no other structure of this formula, so none was compared.", "Nd and Sm are calculated as trivalent, with their 4f electrons held in the core, so those moments and levels are left out. Their PAW files are pslibrary's, regenerated with an added f projector that was set by agreement with VASP.", "Holding 4f in the core leaves false steps in formation energy from one lanthanide to the next. In our tests against measurement, and relative to La₂O₃, the sesquioxides in plain r²SCAN are bound too weakly by 0.4 eV for each Pr, 0.25 for Nd and 0.1 for Sm, and too strongly by up to 0.1 for Tb to Er and 0.2 for Tm. Gd's and Lu's, with 4f in the valence, are 0.15 and 0.2 too weak on that scale. The steps are smaller in alloys. The energy above the hull mostly cancels these steps. A frozen 4f shell overstates the lanthanides' contraction. In our r²SCAN tests against measured cells, insulators' volumes were typically 2% too large with Pr or Nd and 1 to 2% too small with Dy to Tm, against 0.5% too large with Y, La or Lu. Sm's empty 4f level may really lie below the conduction band, and narrow the gap.", "The gap in r²SCAN is usually too narrow, unless a real 4f level lies inside it."], "values": {"formation_energy_eV_per_atom": -3.114, "energy_above_hull_meV_per_atom": 2, "band_gap_eV": 4.1, "gap_is_direct": false, "least_direct_gap_eV": 4.38, "density_g_per_cm3": 6.98, "volume_Å3_per_atom": 14.22, "magnetic_order_without_4f_moments": "none", "dimensions_of_bonding": 3, "is_polar": true, "nearest_neighbours_Å": {"O–O": 1.49, "Sm–O": 2.32, "Nd–O": 2.34}, "neighbours": {"Nd": "8 O at 2.34 to 2.68 Å", "Sm": "8 O at 2.32 to 2.67 Å [distorted SmO₈ cube]", "O1": "3 Sm (1 at 2.32 and 2 at 2.34 Å) and 1 Nd at 2.41 Å", "O2": "3 Nd (1 at 2.34 and 2 at 2.35 Å) and 1 Sm at 2.36 Å", "O3": "1 O at 1.49 Å, 1 Sm at 2.46 Å and 3 Nd (2 at 2.57 and 1 at 2.68 Å)", "O4": "1 O at 1.49 Å, 1 Nd at 2.50 Å and 3 Sm (2 at 2.54 and 1 at 2.67 Å)"}, "shortest_distances_of_other_pairs_Å": {"Nd–Sm": 3.7, "Nd–Nd": 3.89, "Sm–Sm": 3.89}, "lowest_mixture_of_other_formulas": [{"formula": "Nd2O2(O2)", "space_group": "C2/m", "share_of_atoms": 0.5, "formation_energy_eV_per_atom": -3.077, "structure_is_from": "the Materials Project"}, {"formula": "Sm2O2(O2)", "space_group": "C2/m", "share_of_atoms": 0.5, "formation_energy_eV_per_atom": -3.156, "structure_is_by_analogy": true}], "energy_above_that_mixture_meV_per_atom": 2}, "structure": {"cell": {"a": 6.673, "b": 3.996, "c": 6.461, "beta": 97.97}, "sites": [["Nd", "2a", 0, 0, 0], ["Sm", "2a", 0.3964, 0, 0.4618], ["O", "2a", 0.0472, 0, 0.3773], ["O", "2a", 0.3512, 0, 0.0933], ["O", "2a", 0.62, 0, 0.7984], ["O", "2a", 0.7773, 0, 0.656]], "relaxed_in": "r²SCAN", "before_relaxation": {"source": "a calculated one from the Alexandria database", "space_group": "Cm", "cell": {"a": 6.721, "b": 4.013, "c": 6.503, "beta": 97.84}, "sites": [["Nd", "2a", 0, 0, 0], ["Sm", "2a", 0.3945, 0, 0.4605], ["O", "2a", 0.0464, 0, 0.3758], ["O", "2a", 0.35, 0, 0.0924], ["O", "2a", 0.6178, 0, 0.7976], ["O", "2a", 0.7785, 0, 0.6566]]}}, "notes_on_the_results": {"notes": ["Through its 8 O, Nd shares edges with 6 Nd and 6 Sm. Through its 8 O, Sm shares edges with 6 Nd and 6 Sm.", "The relaxed crystal is itself among the listed phases, one from Alexandria.", "No moments survive from a start with parallel spins.", "The band gap is indirect, from the zone-boundary point k = (0.5, 0.5, −0.5) to a point near k = (0.99, 0.32, −0.52). The least direct gap lies at a point near k = (0.98, 0.3, −0.52). Here k is in the reciprocal axes of the conventional cell."]}, "run_times": {"relaxation_and_ground_state": ["The learned potential PET-OMat, first guess at the structure, which DFT may not use (6 atoms): 7 s on 4 vCPUs (AMD EPYC).", "Our DFT code, r²SCAN single point, 2 runs (6 atoms): 15 s (108 k-points, spin-polarised) and 16 s (500 k-points) on 4 vCPUs (Intel Xeon).", "Our DFT code, r²SCAN relaxation (6 atoms, 108 k-points, 9 steps): 13 s on 4 vCPUs (Intel Xeon).", "Our DFT code, r²SCAN single point with band energies, 3 runs (6 atoms, 108 k-points): from 14 s (bands at 45 k-points) to 23 s (bands at 196 k-points) on 4 vCPUs (Intel Xeon), summing to 53 s.", "Together these used 6.9 vCPU-minutes."]}}